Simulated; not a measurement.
{"subject": "A step of wet etching: the Si–O bond of SiF–O at a corner of the cage Si₄O₆, whose other corners bear H, attacked in water by HF₂⁻, with 3 further water molecules", "context": "The cluster is a free molecule that stands for one site of SiO₂, with no lattice to hold it. The etchant is met in buffered and dilute HF. Clusters and etchants are crossed systematically, so this needn't be a workable etch, and one step's rate isn't a film's etch rate.", "cluster_smiles": "F[Si:1]12O[SiH]3O[SiH](O[SiH](O3)[O:2]1)O2", "etchant_smiles": "[F-:3].F", "numbered_atoms": "1 is the centre, 2 leaves it, and 3 or an atom like it attacks. Protons on N, O, S and halogens are free to move, so the names are of the starting forms.", "total_charge": -1, "method": {"search": "A learned potential (OrbMol-v2), with a correction for the solvent that we fitted to DFT, searched at random for the complexes, intermediates and saddles, with protons passing directly or by way of the other molecules. It kept only paths on which the named etchant breaks the named bond, though a water may bind the centre too, and which leave the cluster's other bonds whole. So an attack by another of the molecules, on another bond or on a capping group may be faster. Most of that search ran on a quicker network that we taught to copy the potential, which then refined the lowest. All structures are closed shells, so no path by way of radicals, or of the solid's own electrons and holes, was searched.", "structures_and_vibrations": "B3LYP-D4 in PySCF, in a C-PCM continuum of water with SMD's radii (but at least 2 Å for metals), then converged the lowest candidates, followed each saddle downhill to both its ends by relaxations in short steps, and gave the vibrations, by differences of its forces. Its basis is def2-SVP on H to F, and def2-TZVP on heavier atoms without the main groups' f functions, with diffuse functions on N, chalcogens and halogens. Every structure, vibration and energy here is from DFT or beyond. ", "energies": "Final energies are single points by PySCF, in the def2-TZVPD basis with density fitting, in SMD's continuum of water at 25 °C, with SMD18's radii for Br and I and at least 2 Å for each metal. Elements past Kr have def2's scalar-relativistic core potentials, and there is no other relativity, no spin–orbit coupling and no counterpoise correction. The second continuum is C-PCM, with 1.2 times the van der Waals radii (1.32 Å for H, and at least 2.4 Å for metals) and no surface tensions. The values in a vacuum are on the same structures. There most ions with two or more negative charges don't bind their last electrons, which only the basis holds in. CCSD(T) is a composite estimate of its basis limit in a vacuum, with ωB97M-V's solvation energy added: Hartree–Fock in quadruple zeta, MP2's correlation extrapolated from triple and quadruple zeta (both by PySCF), and Psi4's DLPNO-CCSD(T) less its local MP2 in triple zeta, with its normal cut-offs, but for a tight one on pairs and looser ones on triples. The bases are jun-cc-pV(n+d)Z for H, B to F and Al to Cl, cc-pwCVnZ for the d block, and aug-cc-pwCVnZ less its highest diffuse shell for the heavier p block, with core potentials from Cu on. The d block's outer cores and the heavier p block's d shells are correlated, and other cores are frozen. On 14 small reactions of ours, the local approximation was 0.014 eV (0.6% of their mean size) from canonical CCSD(T) on average, and at most 0.04 eV (3%), and bound every complex a little too weakly.", "charges_and_bond_orders": "Charges, Wiberg's bond orders (both in intrinsic atomic orbitals) and frontier levels are ωB97M-V's in SMD. Atoms are numbered by their lines in that point's own structure, and angles are in degrees.", "free_energies": "A free energy adds to each method's energy the zero-point and thermal terms of a rigid rotor and harmonic oscillator, with Grimme's free-rotor entropy for soft modes, at 1 mol/L. Each state is the lowest arrangement that was found for it, with no symmetry number or entropy of conformers, so values are for one bond. Changes of conformer and of hydrogen bonds, the moves of protons away from an intermediate's centre or within the reactants' and products' complexes, and a metal's uptake of water are all taken to be fast.", "barriers_and_rates": "The barrier is the largest rise in free energy along the path, from the separate reactants, their complex, or any intermediate that is reached before that rise's top. B3LYP-D4, with estimated thermal terms, judges which minima off the path are so reached. But where such a minimum seemed deep enough to raise the barrier, and its way in lay within about 30 kJ/mol of that top, ωB97M-V at 25 °C settles it for all methods. Every method's barrier is along the path that is lowest by ωB97M-V, which needn't be its own lowest. Rates are Eyring's, with no tunnelling or recrossing. The continuum is that of pure water at 25 °C at every temperature, which is a rough stand-in for a hot or concentrated bath, and its own entropy is counted in the energy. Bringing molecules together costs a gas's entropy here, so a barrier from the separate reactants probably grows too fast with temperature, by roughly 15 kJ/mol in 100 K, and these rates give no reliable activation energy."}, "known_errors": "These calculations missed their check against measurements, in every method. On 31 measured rates of molecules in water, ωB97M-V's barriers are 13 kJ/mol (17%) off on average, which is over a hundredfold in rate. It orders 49 of 53 clearly different pairs of molecules' rates rightly, but its differences are about as far off as the measured ones are large. Against 19 etch rates of Si, Ge and their compounds, each taken as one site's barrier, it's 27 kJ/mol (30%) off, and orders only 16 of 21 clear pairs rightly, so it doesn't predict selectivities. Its 22 activation energies are 30 kJ/mol (51%) too low on average. No molecule tested an oxidation, fluoride's attack on Si, or any bond of Si or Ge but Si–O, and nothing tested HfO₂, ZrO₂, a low-k film or any III–V compound but AlN. For Si–O bonds, ωB97M-V's barriers are 13 kJ/mol (19%) too high on average for four methylsiloxanes with H₃O⁺ and OH⁻, but 30 (30%) too low against six etch rates of silica. In our own tests, three new searches in place of the one, with an earlier and less thorough way of following them up, moved 102 barriers by 4 kJ/mol (6%) on average, 13 of them by over 10, and by at most 26. Converging and vibrating the structures again in a triple-zeta basis on every atom moved 21 smaller cases' barriers by 1.2 kJ/mol (1.4%) on average, and by at most 4. The forces leave out the grid's response. Adding it, on a finer grid, moved 34 structures' free energies by 0.3 kJ/mol on average (0.4% of a typical barrier), and by at most 3.", "separate_reactants": {"about": "The zero of every level is the cluster alone at 1 mol/L, and the etchant together with its waters at 1 mol/L, each in the continuum. The etchant's waters are arranged as in a further search, for forms with fewer hydrogen bonds, whose softer vibrations lower the free energy. ", "cluster": {"centre": "Si2", "centre's_charge": 2.02, "centre's_neighbours": [{"atoms": "Si2–O10", "group": "O(Si), which leaves", "length_ang": 1.638, "bond_order": 0.71, "charge": -1.01, "hydrogen_bonds_accepted": 0}, {"atoms": "Si2–F1", "group": "F", "length_ang": 1.573, "bond_order": 0.69, "charge": -0.54, "hydrogen_bonds_accepted": 0, "angle_from_the_leaving_atom": 112}, {"atoms": "Si2–O3", "group": "O(Si)", "length_ang": 1.638, "bond_order": 0.71, "charge": -1.01, "hydrogen_bonds_accepted": 0, "angle_from_the_leaving_atom": 107}, {"atoms": "Si2–O11", "group": "O(Si)", "length_ang": 1.638, "bond_order": 0.71, "charge": -1.01, "hydrogen_bonds_accepted": 0, "angle_from_the_leaving_atom": 107}], "highest_filled_eV": -12.175, "lowest_empty_eV": 0.788}, "etchant_with_its_waters": {"molecules": "HF₂⁻ + 3 H₂O", "highest_filled_eV": -11.33, "imaginary_modes_counted_as_real_per_cm": ["52i"]}}, "mechanism": "associative: the centre takes a new group, and the bond breaks afterwards", "lowest_path_found": [{"point": "the reactants' complex", "molecules": "Si₄H₃O₆F + HF₂⁻ + 3 H₂O", "free_energy_at_25_C_kJ_per_mol": {"ωB97M-V": 40.3, "PBE0-D3(BJ)": 40.4, "r²SCAN-D4": 33.8, "LC-ωPBE-D3(BJ)": 45.1, "ωB97M-V in C-PCM": 40.0}, "energy_without_thermal_terms_by_ωB97M-V_kJ_per_mol": -28.7, "centre": "Si2", "centre's_charge": 1.99, "centre's_neighbours": [{"atoms": "Si2–O10", "group": "O(Si), which leaves", "length_ang": 1.638, "bond_order": 0.71, "charge": -1.01, "hydrogen_bonds_accepted": 0}, {"atoms": "Si2–F1", "group": "F", "length_ang": 1.573, "bond_order": 0.69, "charge": -0.54, "hydrogen_bonds_accepted": 0, "angle_from_the_leaving_atom": 115}, {"atoms": "Si2–O3", "group": "O(Si)", "length_ang": 1.652, "bond_order": 0.69, "charge": -1.02, "hydrogen_bonds_accepted": 0, "angle_from_the_leaving_atom": 105}, {"atoms": "Si2–O11", "group": "O(Si)", "length_ang": 1.639, "bond_order": 0.71, "charge": -1.01, "hydrogen_bonds_accepted": 0, "angle_from_the_leaving_atom": 108}]}, {"point": "saddle 1", "what": "Between the two ends of its descents, Si2–F12 forms.", "unstable_mode_per_cm": "30i", "that_mode_mostly_changes": ["Si2–F12"], "free_energy_at_25_C_kJ_per_mol": {"ωB97M-V": 42.9, "PBE0-D3(BJ)": 44.2, "r²SCAN-D4": 36.6, "LC-ωPBE-D3(BJ)": 48.8, "ωB97M-V in C-PCM": 42.8}, "energy_without_thermal_terms_by_ωB97M-V_kJ_per_mol": -29.3, "centre": "Si2", "centre's_charge": 1.99, "centre's_neighbours": [{"atoms": "Si2–O10", "group": "O(Si), which leaves", "length_ang": 1.639, "bond_order": 0.71, "charge": -1.01, "hydrogen_bonds_accepted": 0}, {"atoms": "Si2–F1", "group": "F", "length_ang": 1.574, "bond_order": 0.69, "charge": -0.54, "hydrogen_bonds_accepted": 0, "angle_from_the_leaving_atom": 117}, {"atoms": "Si2–O3", "group": "O(Si)", "length_ang": 1.658, "bond_order": 0.68, "charge": -1.02, "hydrogen_bonds_accepted": 0, "angle_from_the_leaving_atom": 104}, {"atoms": "Si2–O11", "group": "O(Si)", "length_ang": 1.64, "bond_order": 0.71, "charge": -1.01, "hydrogen_bonds_accepted": 0, "angle_from_the_leaving_atom": 108}, {"atoms": "Si2–F12", "group": "F", "length_ang": 2.711, "bond_order": 0.08, "charge": -0.61, "hydrogen_bonds_accepted": 2, "angle_from_the_leaving_atom": 77}]}, {"point": "intermediate 1", "what": "an adduct", "molecules": "Si₄H₃O₆F₂⁻ + HF + 3 H₂O", "free_energy_at_25_C_kJ_per_mol": {"ωB97M-V": 0.2, "PBE0-D3(BJ)": 0.1, "r²SCAN-D4": -8.4, "LC-ωPBE-D3(BJ)": 5.2, "ωB97M-V in C-PCM": 0.2}, "energy_without_thermal_terms_by_ωB97M-V_kJ_per_mol": -81.9, "centre": "Si2", "centre's_charge": 1.96, "centre's_neighbours": [{"atoms": "Si2–O10", "group": "O(Si), which leaves", "length_ang": 1.81, "bond_order": 0.51, "charge": -1.02, "hydrogen_bonds_accepted": 1}, {"atoms": "Si2–F1", "group": "F", "length_ang": 1.636, "bond_order": 0.61, "charge": -0.59, "hydrogen_bonds_accepted": 0, "angle_from_the_leaving_atom": 86}, {"atoms": "Si2–O3", "group": "O(Si)", "length_ang": 1.687, "bond_order": 0.65, "charge": -1.02, "hydrogen_bonds_accepted": 0, "angle_from_the_leaving_atom": 93}, {"atoms": "Si2–O11", "group": "O(Si)", "length_ang": 1.701, "bond_order": 0.62, "charge": -1.01, "hydrogen_bonds_accepted": 1, "angle_from_the_leaving_atom": 92}, {"atoms": "Si2–F12", "group": "F", "length_ang": 1.685, "bond_order": 0.54, "charge": -0.64, "hydrogen_bonds_accepted": 0, "angle_from_the_leaving_atom": 173}]}, {"point": "saddle 2", "what": "Between the two ends of its descents, Si2–F12 forms and H20 moves from F12 to O15.", "unstable_mode_per_cm": "39i", "that_mode_mostly_changes": ["Si2–F12"], "free_energy_at_25_C_kJ_per_mol": {"ωB97M-V": 7.3, "PBE0-D3(BJ)": 12.6, "r²SCAN-D4": 1.0, "LC-ωPBE-D3(BJ)": 14.8, "ωB97M-V in C-PCM": 7.0}, "energy_without_thermal_terms_by_ωB97M-V_kJ_per_mol": -71.4, "centre": "Si2", "centre's_charge": 1.94, "centre's_neighbours": [{"atoms": "Si2–O10", "group": "O(Si), which leaves", "length_ang": 1.774, "bond_order": 0.54, "charge": -1.01, "hydrogen_bonds_accepted": 1}, {"atoms": "Si2–F1", "group": "F", "length_ang": 1.672, "bond_order": 0.55, "charge": -0.62, "hydrogen_bonds_accepted": 0, "angle_from_the_leaving_atom": 162}, {"atoms": "Si2–O3", "group": "O(Si)", "length_ang": 1.731, "bond_order": 0.59, "charge": -1.02, "hydrogen_bonds_accepted": 0, "angle_from_the_leaving_atom": 90}, {"atoms": "Si2–O11", "group": "O(Si)", "length_ang": 1.692, "bond_order": 0.62, "charge": -1.03, "hydrogen_bonds_accepted": 0, "angle_from_the_leaving_atom": 98}, {"atoms": "Si2–F12", "group": "FH", "length_ang": 2.849, "bond_order": 0.06, "charge": -0.57, "hydrogen_bonds_accepted": 0, "angle_from_the_leaving_atom": 84}, {"atoms": "Si2–F13", "group": "F", "length_ang": 1.66, "bond_order": 0.57, "charge": -0.61, "hydrogen_bonds_accepted": 0, "angle_from_the_leaving_atom": 86}], "other_changing_bonds": [{"atoms": "F12–H20", "length_ang": 1.018, "bond_order": 0.55}, {"atoms": "O15–H20", "length_ang": 1.406, "bond_order": 0.27}]}, {"point": "intermediate 2", "what": "an adduct", "molecules": "Si₄H₃O₆F₃²⁻ + H₃O⁺ + 2 H₂O", "free_energy_at_25_C_kJ_per_mol": {"ωB97M-V": -24.3, "PBE0-D3(BJ)": -16.8, "r²SCAN-D4": -36.4, "LC-ωPBE-D3(BJ)": -15.0, "ωB97M-V in C-PCM": -13.3}, "energy_without_thermal_terms_by_ωB97M-V_kJ_per_mol": -112.1, "centre": "Si2", "centre's_charge": 1.91, "centre's_neighbours": [{"atoms": "Si2–O10", "group": "O(Si), which leaves", "length_ang": 1.866, "bond_order": 0.45, "charge": -0.98, "hydrogen_bonds_accepted": 1}, {"atoms": "Si2–F1", "group": "F", "length_ang": 1.728, "bond_order": 0.48, "charge": -0.61, "hydrogen_bonds_accepted": 1, "angle_from_the_leaving_atom": 88}, {"atoms": "Si2–O3", "group": "O(Si)", "length_ang": 1.772, "bond_order": 0.54, "charge": -1.03, "hydrogen_bonds_accepted": 0, "angle_from_the_leaving_atom": 91}, {"atoms": "Si2–O11", "group": "O(Si)", "length_ang": 1.774, "bond_order": 0.54, "charge": -1.03, "hydrogen_bonds_accepted": 0, "angle_from_the_leaving_atom": 91}, {"atoms": "Si2–F12", "group": "F", "length_ang": 1.696, "bond_order": 0.51, "charge": -0.65, "hydrogen_bonds_accepted": 0, "angle_from_the_leaving_atom": 176}, {"atoms": "Si2–F13", "group": "F", "length_ang": 1.73, "bond_order": 0.47, "charge": -0.61, "hydrogen_bonds_accepted": 1, "angle_from_the_leaving_atom": 88}]}, {"point": "saddle 3", "what": "Between the two ends of its descents, Si2–O10 breaks and H23 moves from O15 to O10.", "unstable_mode_per_cm": "557i", "that_mode_mostly_changes": ["O15–H23", "O10–H23"], "free_energy_at_25_C_kJ_per_mol": {"ωB97M-V": -32.9, "PBE0-D3(BJ)": -25.7, "r²SCAN-D4": -45.9, "LC-ωPBE-D3(BJ)": -24.1, "ωB97M-V in C-PCM": -27.2}, "energy_without_thermal_terms_by_ωB97M-V_kJ_per_mol": -111.5, "note": "By ωB97M-V, with the thermal terms, it lies under a neighbouring minimum, and so is no barrier from that side.", "centre": "Si2", "centre's_charge": 1.92, "centre's_neighbours": [{"atoms": "Si2–O10", "group": "OH(Si), which leaves", "length_ang": 1.963, "bond_order": 0.37, "charge": -0.92, "hydrogen_bonds_accepted": 0}, {"atoms": "Si2–F1", "group": "F", "length_ang": 1.682, "bond_order": 0.53, "charge": -0.64, "hydrogen_bonds_accepted": 0, "angle_from_the_leaving_atom": 176}, {"atoms": "Si2–O3", "group": "O(Si)", "length_ang": 1.758, "bond_order": 0.55, "charge": -1.03, "hydrogen_bonds_accepted": 0, "angle_from_the_leaving_atom": 90}, {"atoms": "Si2–O11", "group": "O(Si)", "length_ang": 1.757, "bond_order": 0.56, "charge": -1.03, "hydrogen_bonds_accepted": 0, "angle_from_the_leaving_atom": 90}, {"atoms": "Si2–F12", "group": "F", "length_ang": 1.718, "bond_order": 0.49, "charge": -0.61, "hydrogen_bonds_accepted": 1, "angle_from_the_leaving_atom": 86}, {"atoms": "Si2–F13", "group": "F", "length_ang": 1.715, "bond_order": 0.49, "charge": -0.61, "hydrogen_bonds_accepted": 1, "angle_from_the_leaving_atom": 86}], "other_changing_bonds": [{"atoms": "O10–H23", "length_ang": 1.198, "bond_order": 0.42}, {"atoms": "O15–H23", "length_ang": 1.218, "bond_order": 0.41}]}, {"point": "the products' complex", "molecules": "Si₄H₄O₆F₃⁻ + 3 H₂O", "free_energy_at_25_C_kJ_per_mol": {"ωB97M-V": -78.5, "PBE0-D3(BJ)": -76.8, "r²SCAN-D4": -89.2, "LC-ωPBE-D3(BJ)": -69.7, "ωB97M-V in C-PCM": -79.6}, "energy_without_thermal_terms_by_ωB97M-V_kJ_per_mol": -155.8, "centre": "Si2", "centre's_charge": 2.01, "centre's_neighbours": [{"atoms": "Si2–O10", "group": "OH(Si), which leaves", "length_ang": 4.823, "bond_order": 0, "charge": -0.94, "hydrogen_bonds_accepted": 0}, {"atoms": "Si2–F1", "group": "F", "length_ang": 1.651, "bond_order": 0.57, "charge": -0.58, "hydrogen_bonds_accepted": 1}, {"atoms": "Si2–O3", "group": "O(Si)", "length_ang": 1.664, "bond_order": 0.67, "charge": -1.02, "hydrogen_bonds_accepted": 0}, {"atoms": "Si2–O11", "group": "O(Si)", "length_ang": 1.763, "bond_order": 0.54, "charge": -1.01, "hydrogen_bonds_accepted": 1}, {"atoms": "Si2–F12", "group": "F", "length_ang": 1.69, "bond_order": 0.53, "charge": -0.64, "hydrogen_bonds_accepted": 0}, {"atoms": "Si2–F13", "group": "F", "length_ang": 1.639, "bond_order": 0.59, "charge": -0.6, "hydrogen_bonds_accepted": 0}]}], "barrier": {"at_25_C_kJ_per_mol": {"ωB97M-V": 42.9, "PBE0-D3(BJ)": 44.2, "r²SCAN-D4": 36.6, "LC-ωPBE-D3(BJ)": 48.8, "ωB97M-V in C-PCM": 42.8}, "range_over_the_methods_kJ_per_mol": 12.2, "that_range_as_percent_of_ωB97M-V's_barrier": 28, "by_ωB97M-V_it_runs": "from the separate reactants to saddle 1", "its_parts_by_ωB97M-V_kJ_per_mol": {"energy_in_a_vacuum": -49.7, "the_continuum": 20.3, "zero_point_energy": 8.6, "thermal_enthalpy": -4.4, "minus_T_times_entropy": 68.1}, "the_same_rise_by_the_structures'_B3LYP-D4_kJ_per_mol": 35.2}, "rates": [{"celsius": 25, "barrier_by_ωB97M-V_kJ_per_mol": 42.9, "log10_of_the_rate_per_second_with_1_mol_per_L_of_etchant": {"ωB97M-V": 5.3, "PBE0-D3(BJ)": 5.1, "r²SCAN-D4": 6.4, "LC-ωPBE-D3(BJ)": 4.2, "ωB97M-V in C-PCM": 5.3}, "log10_of_the_dilute_rate_constant_from_the_separate_reactants_by_ωB97M-V_L_per_mol_s": 5.3}, {"celsius": 80, "barrier_by_ωB97M-V_kJ_per_mol": 55.3, "log10_of_the_rate_per_second_with_1_mol_per_L_of_etchant": {"ωB97M-V": 4.7, "PBE0-D3(BJ)": 4.5, "r²SCAN-D4": 5.6, "LC-ωPBE-D3(BJ)": 3.8, "ωB97M-V in C-PCM": 4.7}}], "another_path": {"mechanism": "associative: the centre takes a new group, and the bond breaks afterwards", "points": ["the reactants' complex", "saddle 1", "intermediate 1", {"point": "saddle 4", "what": "Between the two ends of its descents, Si2–O15 forms and H26 moves from F13 to O16.", "unstable_mode_per_cm": "55i", "that_mode_mostly_changes": ["Si2–O15"], "free_energy_at_25_C_kJ_per_mol": {"ωB97M-V": 5.4, "PBE0-D3(BJ)": 9.8, "r²SCAN-D4": -1.9, "LC-ωPBE-D3(BJ)": 12.5, "ωB97M-V in C-PCM": 5.6}, "energy_without_thermal_terms_by_ωB97M-V_kJ_per_mol": -69.6, "centre": "Si2", "centre's_charge": 1.94, "centre's_neighbours": [{"atoms": "Si2–O10", "group": "O(Si), which leaves", "length_ang": 1.766, "bond_order": 0.55, "charge": -1.0, "hydrogen_bonds_accepted": 1}, {"atoms": "Si2–F1", "group": "F", "length_ang": 1.665, "bond_order": 0.56, "charge": -0.62, "hydrogen_bonds_accepted": 0, "angle_from_the_leaving_atom": 159}, {"atoms": "Si2–O3", "group": "O(Si)", "length_ang": 1.682, "bond_order": 0.64, "charge": -1.02, "hydrogen_bonds_accepted": 0, "angle_from_the_leaving_atom": 100}, {"atoms": "Si2–O11", "group": "O(Si)", "length_ang": 1.739, "bond_order": 0.58, "charge": -1.02, "hydrogen_bonds_accepted": 1, "angle_from_the_leaving_atom": 90}, {"atoms": "Si2–F12", "group": "F", "length_ang": 1.675, "bond_order": 0.55, "charge": -0.59, "hydrogen_bonds_accepted": 1, "angle_from_the_leaving_atom": 86}, {"atoms": "Si2–O15", "group": "OH₂", "length_ang": 2.97, "bond_order": 0.06, "charge": -0.81, "hydrogen_bonds_accepted": 0, "angle_from_the_leaving_atom": 83}], "other_changing_bonds": [{"atoms": "F13–H26", "length_ang": 1.044, "bond_order": 0.51}, {"atoms": "O16–H26", "length_ang": 1.348, "bond_order": 0.31}]}, {"point": "intermediate 3", "what": "an adduct", "molecules": "Si₄H₅O₇F₂⁻ + HF + 2 H₂O", "free_energy_at_25_C_kJ_per_mol": {"ωB97M-V": -16.5, "PBE0-D3(BJ)": -7.0, "r²SCAN-D4": -22.8, "LC-ωPBE-D3(BJ)": -10.1, "ωB97M-V in C-PCM": -14.2}, "energy_without_thermal_terms_by_ωB97M-V_kJ_per_mol": -98.7, "centre": "Si2", "centre's_charge": 1.89, "centre's_neighbours": [{"atoms": "Si2–O10", "group": "O(Si), which leaves", "length_ang": 1.881, "bond_order": 0.43, "charge": -0.96, "hydrogen_bonds_accepted": 1}, {"atoms": "Si2–F1", "group": "F", "length_ang": 1.687, "bond_order": 0.52, "charge": -0.64, "hydrogen_bonds_accepted": 0, "angle_from_the_leaving_atom": 87}, {"atoms": "Si2–O3", "group": "O(Si)", "length_ang": 1.756, "bond_order": 0.55, "charge": -1.04, "hydrogen_bonds_accepted": 0, "angle_from_the_leaving_atom": 91}, {"atoms": "Si2–O11", "group": "O(Si)", "length_ang": 1.754, "bond_order": 0.57, "charge": -1.02, "hydrogen_bonds_accepted": 0, "angle_from_the_leaving_atom": 92}, {"atoms": "Si2–F12", "group": "F", "length_ang": 1.688, "bond_order": 0.52, "charge": -0.65, "hydrogen_bonds_accepted": 0, "angle_from_the_leaving_atom": 174}, {"atoms": "Si2–O14", "group": "OH₂", "length_ang": 1.886, "bond_order": 0.41, "charge": -0.7, "hydrogen_bonds_accepted": 0, "angle_from_the_leaving_atom": 87}]}, {"point": "saddle 5", "what": "Between the two ends of its descents, Si2–O10 breaks and H23 moves from F13 to O10.", "unstable_mode_per_cm": "190i", "that_mode_mostly_changes": ["F13–H23", "O10–H23"], "free_energy_at_25_C_kJ_per_mol": {"ωB97M-V": -12.0, "PBE0-D3(BJ)": -4.0, "r²SCAN-D4": -23.3, "LC-ωPBE-D3(BJ)": -6.0, "ωB97M-V in C-PCM": -8.9}, "energy_without_thermal_terms_by_ωB97M-V_kJ_per_mol": -96.0, "centre": "Si2", "centre's_charge": 1.9, "centre's_neighbours": [{"atoms": "Si2–O10", "group": "OH(Si), which leaves", "length_ang": 1.982, "bond_order": 0.36, "charge": -0.91, "hydrogen_bonds_accepted": 0}, {"atoms": "Si2–F1", "group": "F", "length_ang": 1.681, "bond_order": 0.53, "charge": -0.64, "hydrogen_bonds_accepted": 0, "angle_from_the_leaving_atom": 85}, {"atoms": "Si2–O3", "group": "O(Si)", "length_ang": 1.742, "bond_order": 0.56, "charge": -1.03, "hydrogen_bonds_accepted": 0, "angle_from_the_leaving_atom": 89}, {"atoms": "Si2–O11", "group": "O(Si)", "length_ang": 1.738, "bond_order": 0.58, "charge": -1.02, "hydrogen_bonds_accepted": 0, "angle_from_the_leaving_atom": 90}, {"atoms": "Si2–F12", "group": "F", "length_ang": 1.675, "bond_order": 0.53, "charge": -0.64, "hydrogen_bonds_accepted": 0, "angle_from_the_leaving_atom": 175}, {"atoms": "Si2–O14", "group": "OH₂", "length_ang": 1.873, "bond_order": 0.42, "charge": -0.69, "hydrogen_bonds_accepted": 0, "angle_from_the_leaving_atom": 86}], "other_changing_bonds": [{"atoms": "O10–H23", "length_ang": 1.181, "bond_order": 0.44}, {"atoms": "F13–H23", "length_ang": 1.171, "bond_order": 0.38}]}, "the products' complex"], "barrier_at_25_C_kJ_per_mol": {"ωB97M-V": 42.9, "PBE0-D3(BJ)": 44.2, "r²SCAN-D4": 36.6, "LC-ωPBE-D3(BJ)": 48.8, "ωB97M-V in C-PCM": 42.8}}, "a_third_path": {"mechanism": "associative: the centre takes a new group, and the bond breaks afterwards", "points": ["the reactants' complex", "saddle 1", "intermediate 1", {"point": "saddle 6", "what": "Between the two ends of its descents, Si2–F12 forms, Si2–O10 breaks, H20 moves from F12 to O15, H21 moves from O14 to O10 and H24 moves from O15 to O14.", "unstable_mode_per_cm": "70i", "that_mode_mostly_changes": ["Si2–F12"], "free_energy_at_25_C_kJ_per_mol": {"ωB97M-V": 4.8, "PBE0-D3(BJ)": 14.0, "r²SCAN-D4": -4.0, "LC-ωPBE-D3(BJ)": 13.4, "ωB97M-V in C-PCM": 10.7}, "energy_without_thermal_terms_by_ωB97M-V_kJ_per_mol": -71.3, "centre": "Si2", "centre's_charge": 1.92, "centre's_neighbours": [{"atoms": "Si2–O10", "group": "O(Si), which leaves", "length_ang": 1.775, "bond_order": 0.54, "charge": -1.0, "hydrogen_bonds_accepted": 1}, {"atoms": "Si2–F1", "group": "F", "length_ang": 1.667, "bond_order": 0.56, "charge": -0.62, "hydrogen_bonds_accepted": 0, "angle_from_the_leaving_atom": 87}, {"atoms": "Si2–O3", "group": "O(Si)", "length_ang": 1.739, "bond_order": 0.58, "charge": -1.03, "hydrogen_bonds_accepted": 0, "angle_from_the_leaving_atom": 91}, {"atoms": "Si2–O11", "group": "O(Si)", "length_ang": 1.705, "bond_order": 0.61, "charge": -1.03, "hydrogen_bonds_accepted": 0, "angle_from_the_leaving_atom": 98}, {"atoms": "Si2–F12", "group": "FH", "length_ang": 2.437, "bond_order": 0.13, "charge": -0.53, "hydrogen_bonds_accepted": 1, "angle_from_the_leaving_atom": 82}, {"atoms": "Si2–F13", "group": "F", "length_ang": 1.671, "bond_order": 0.55, "charge": -0.62, "hydrogen_bonds_accepted": 0, "angle_from_the_leaving_atom": 162}], "other_changing_bonds": [{"atoms": "F12–H20", "length_ang": 1.075, "bond_order": 0.47}, {"atoms": "O15–H20", "length_ang": 1.294, "bond_order": 0.34}]}, "the products' complex"], "barrier_at_25_C_kJ_per_mol": {"ωB97M-V": 42.9, "PBE0-D3(BJ)": 44.2, "r²SCAN-D4": 36.6, "LC-ωPBE-D3(BJ)": 48.8, "ωB97M-V in C-PCM": 42.8}}, "net_reaction": {"about": "That bond's reaction with the neutral reagent, between separate molecules in the continuum with no explicit water, each at 1 mol/L but for water, which is pure. Against eight measured equilibria, ωB97M-V's net reactions are 28 kJ/mol (109%) too favourable for the four in which HF replaces a borate's OH, and 6 (47%) off on average for the rest. Against the NBS tables (Wagman et al., J. Phys. Chem. Ref. Data 11, Suppl. 2, 1982), ωB97M-V in SMD hydrates a lone HF 14 kJ/mol (43%) too weakly, and a water 4 kJ/mol (16%) too strongly, which by itself makes the side with HF too high.", "smiles": "F + F[Si]12O[SiH]3O[SiH](O[SiH](O3)O1)O2 >> O[SiH]1O[SiH]2O[SiH](O1)O[Si](F)(F)O2", "free_energy_at_25_C_kJ_per_mol": {"ωB97M-V": -80.3, "PBE0-D3(BJ)": -82.3, "r²SCAN-D4": -89.4, "LC-ωPBE-D3(BJ)": -77.5, "CCSD(T)": -84.5, "ωB97M-V in C-PCM": -78.8}, "energy_without_thermal_terms_by_ωB97M-V_kJ_per_mol": -112.2}, "other_saddles_or_held_points": {"about": "These are the structures' own B3LYP-D4 energies, with no thermal terms, above the reactants' complex. None is on the paths above.", "list": [{"between": ["an adduct", "an adduct"], "is_a_saddle": true, "energy_kJ_per_mol": -16.0, "changing_bonds_ang": ["F–H 1.11", "F–H 1.18", "O–H 1.59", "O–H 1.02", "O–H 1.18", "O–H 1.25"]}, {"between": ["intermediate 3", "an adduct"], "is_a_saddle": true, "energy_kJ_per_mol": -9.8, "changing_bonds_ang": ["Si–F 2.28", "F–H 1.06", "F–H 1.08", "O–H 1.29", "O–H 1.32"]}, {"between": ["the reactants' complex", "an adduct"], "is_a_saddle": true, "energy_kJ_per_mol": 3.5, "changing_bonds_ang": ["Si–O 2.45"]}]}, "starts_in_the_search": 8124, "series": ["SiF with three bridges to a siloxane cage, in which what changes is the cage", "SiR with three bridges to the cage Si₄O₆, in which what changes is the group R on the centre", "SiF–O at a corner of the cage Si₄O₆, whose other corners bear H with each etchant"], "structures_ang": {"the separate cluster": ["F -0.163 0.864 -3.147", "Si -0.085 0.448 -1.631", "O 0.970 1.374 -0.787", "Si 1.143 1.030 0.836", "O -0.401 1.107 1.436", "Si -1.578 0.168 0.741", "O -0.970 -1.375 0.785", "Si 0.524 -1.666 0.128", "O 1.533 -0.581 0.873", "O 0.401 -1.105 -1.438", "O -1.532 0.581 -0.875", "H 2.094 1.893 1.518", "H -2.894 0.312 1.342", "H 0.960 -3.050 0.219"], "the reactants' complex": ["F -3.348 -0.531 -0.114", "Si -2.039 0.096 -0.719", "O -2.476 1.058 -1.988", "Si -1.273 1.852 -2.812", "O -0.460 2.701 -1.641", "Si 0.116 1.874 -0.325", "O 1.051 0.661 -0.974", "Si 0.377 -0.358 -2.101", "O -0.219 0.654 -3.271", "O -0.975 -0.974 -1.357", "O -1.211 1.085 0.292", "F -1.339 -1.638 1.490", "F -0.967 -0.320 3.320", "O 1.515 0.805 3.069", "O 0.933 -2.691 0.663", "O 2.756 -0.674 1.013", "H -1.754 2.671 -3.913", "H 0.810 2.709 0.639", "H 1.290 -1.374 -2.599", "H 2.500 -0.106 0.266", "H 0.622 0.408 3.153", "H -1.155 -0.952 2.431", "H 1.084 -3.473 1.215", "H 0.067 -2.319 0.970", "H 2.139 -1.443 0.927", "H 1.958 0.279 2.366"], "saddle 1": ["F -3.336 -0.545 -0.096", "Si -2.008 0.066 -0.679", "O -2.466 1.030 -1.948", "Si -1.291 1.838 -2.790", "O -0.466 2.700 -1.636", "Si 0.132 1.876 -0.328", "O 1.069 0.670 -0.989", "Si 0.389 -0.353 -2.110", "O -0.228 0.656 -3.272", "O -0.945 -0.985 -1.351", "O -1.178 1.079 0.309", "F -1.345 -1.558 1.388", "F -0.985 -0.350 3.301", "O 1.505 0.795 3.070", "O 0.926 -2.697 0.678", "O 2.750 -0.676 1.014", "H -1.798 2.653 -3.884", "H 0.835 2.716 0.626", "H 1.307 -1.358 -2.621", "H 2.495 -0.113 0.263", "H 0.614 0.395 3.150", "H -1.166 -0.918 2.390", "H 1.048 -3.451 1.274", "H 0.057 -2.297 0.941", "H 2.134 -1.447 0.931", "H 1.951 0.273 2.367"], "intermediate 1": ["F -1.965 2.108 -0.909", "Si -2.007 0.498 -0.622", "O -3.085 -0.277 0.418", "Si -2.661 -1.586 1.307", "O -1.816 -2.574 0.266", "Si -0.466 -1.978 -0.491", "O 0.502 -1.420 0.742", "Si -0.222 -0.275 1.727", "O -1.523 -1.066 2.396", "O -0.838 0.840 0.716", "O -0.952 -0.642 -1.316", "F -3.072 0.366 -1.921", "F 3.080 1.973 1.042", "O 1.508 0.755 -2.271", "O 1.122 2.534 -0.232", "O 3.085 -0.496 -0.310", "H -3.787 -2.262 1.939", "H 0.205 -2.965 -1.326", "H 0.703 0.235 2.733", "H 3.216 0.312 0.227", "H 2.127 0.257 -1.685", "H 0.661 0.281 -2.176", "H 1.266 2.024 -1.073", "H 2.228 2.242 0.516", "H 0.359 2.059 0.181", "H 2.333 -0.943 0.121"], "saddle 2": ["F -0.129 -2.040 -2.697", "Si 0.438 -1.329 -1.295", "O -0.200 0.174 -1.867", "Si 0.525 1.618 -1.718", "O 2.105 1.402 -2.194", "Si 2.949 0.171 -1.462", "O 2.853 0.528 0.160", "Si 1.323 0.668 0.789", "O 0.618 1.915 -0.074", "O 0.525 -0.681 0.354", "O 2.078 -1.194 -1.690", "F -2.353 -1.504 -0.751", "F 0.290 -2.820 -0.581", "O -0.696 -1.813 2.521", "O -2.738 -0.393 1.367", "O -1.987 2.222 1.103", "H -0.127 2.711 -2.430", "H 4.326 0.077 -1.934", "H 1.328 0.936 2.223", "H -2.526 -1.013 0.124", "H -0.186 -1.577 1.710", "H -0.869 -2.764 2.446", "H -1.940 2.737 1.923", "H -2.074 -0.856 1.936", "H -2.445 0.553 1.316", "H -1.088 2.270 0.720"], "intermediate 2": ["F 1.895 -0.066 -0.109", "Si 0.580 -1.187 -0.082", "O -0.786 -2.314 -0.140", "Si -2.074 -2.398 0.822", "O -1.524 -2.477 2.396", "Si -0.436 -1.277 2.796", "O -1.301 0.137 2.591", "Si -1.857 0.388 1.046", "O -2.840 -0.915 0.737", "O -0.572 0.276 0.048", "O 0.728 -1.283 1.683", "F 1.684 -2.458 -0.283", "F 0.482 -1.021 -1.801", "O 2.262 2.573 0.070", "O 0.648 1.070 -3.429", "O 0.066 2.324 -1.262", "H -3.000 -3.490 0.524", "H 0.028 -1.418 4.176", "H -2.575 1.656 0.924", "H 1.553 1.211 -3.748", "H 2.285 1.588 0.099", "H 3.058 2.838 -0.416", "H -0.231 1.472 -0.723", "H 0.672 0.221 -2.927", "H 0.938 2.591 -0.810", "H 0.317 1.957 -2.183"], "saddle 3": ["F 1.728 -2.144 -1.355", "Si 0.881 -0.856 -0.682", "O 1.625 -1.070 0.896", "Si 2.296 0.006 1.890", "O 3.402 0.884 1.004", "Si 2.787 1.522 -0.408", "O 1.567 2.542 0.106", "Si 0.355 1.824 0.974", "O 1.106 1.117 2.268", "O -0.223 0.598 0.039", "O 2.074 0.321 -1.210", "F 0.026 -0.607 -2.152", "F -0.389 -1.902 -0.199", "O -2.624 -0.763 -2.565", "O -2.618 0.345 -0.157", "O -2.536 -1.810 1.428", "H 2.896 -0.557 3.097", "H 3.805 2.251 -1.161", "H -0.685 2.767 1.378", "H -2.792 -0.404 0.478", "H -1.640 -0.756 -2.540", "H -2.867 -0.197 -3.314", "H -1.410 0.479 -0.080", "H -2.772 -0.032 -1.073", "H -1.670 -1.950 0.985", "H -2.321 -1.608 2.352"], "the products' complex": ["F 1.011 -0.227 -2.146", "Si 2.085 0.383 -1.050", "O 2.641 -0.596 0.175", "Si 2.253 -0.875 1.734", "O 1.551 0.520 2.285", "Si 0.225 0.989 1.398", "O -0.869 -0.228 1.621", "Si -0.585 -1.848 1.787", "O 1.065 -2.012 1.806", "O -1.261 -2.684 0.578", "O 0.716 1.026 -0.145", "F 3.329 -0.147 -2.064", "F 2.660 1.910 -1.210", "O -3.073 0.692 -1.066", "O -1.073 2.451 -1.716", "O -1.501 -1.458 -1.735", "H 3.418 -1.271 2.519", "H -0.334 2.258 1.857", "H -1.122 -2.344 3.057", "H -1.120 3.352 -1.364", "H -0.642 -1.038 -1.924", "H -3.146 0.686 -0.099", "H -0.370 2.006 -1.190", "H -2.419 1.407 -1.265", "H -1.336 -2.252 -0.330", "H -2.102 -0.701 -1.515"], "saddle 4": ["F -2.032 -1.139 -1.575", "Si -1.223 -0.465 -0.286", "O -2.377 -0.581 0.932", "Si -2.035 -1.121 2.441", "O -1.304 -2.600 2.252", "Si 0.059 -2.651 1.294", "O 1.115 -1.590 2.018", "Si 0.551 -0.030 2.106", "O -0.833 -0.132 3.022", "O 0.059 0.367 0.598", "O -0.367 -1.971 -0.123", "F -1.546 1.016 -0.996", "F 3.084 0.932 -1.773", "O -0.380 3.138 -2.345", "O 0.906 -0.747 -2.338", "O 1.532 2.316 -0.592", "H -3.196 -1.174 3.321", "H 0.609 -3.998 1.181", "H 1.531 0.891 2.671", "H 0.954 1.651 -0.136", "H -0.919 2.383 -2.039", "H -0.169 2.936 -3.270", "H 0.893 -1.475 -1.694", "H 1.724 -0.249 -2.143", "H 0.933 2.729 -1.266", "H 2.431 1.564 -1.258"], "intermediate 3": ["F 2.167 0.046 1.077", "Si 1.265 -0.263 -0.316", "O 0.200 -0.744 -1.626", "Si -0.727 0.173 -2.574", "O 0.242 1.380 -3.190", "Si 1.111 2.224 -2.045", "O -0.064 2.899 -1.069", "Si -1.070 1.810 -0.323", "O -1.789 0.971 -1.562", "O -0.111 0.750 0.471", "O 1.904 1.145 -1.144", "F 2.492 -1.269 -0.893", "F -0.297 0.753 2.874", "O 0.552 -1.742 0.611", "O 0.678 -1.766 3.268", "O -2.049 -2.173 0.229", "H -1.435 -0.548 -3.630", "H 1.952 3.251 -2.656", "H -2.049 2.467 0.541", "H -2.481 -2.489 1.039", "H 0.690 -1.768 1.603", "H -0.424 -1.894 0.454", "H 0.370 -0.839 3.354", "H 1.572 -1.773 3.644", "H -0.192 0.742 1.852", "H -2.507 -1.344 0.013"], "saddle 5": ["F 2.271 0.400 0.752", "Si 1.312 -0.235 -0.473", "O 0.150 -0.992 -1.527", "Si -0.976 -0.342 -2.485", "O -0.227 0.845 -3.380", "Si 0.643 1.946 -2.483", "O -0.495 2.639 -1.478", "Si -1.311 1.603 -0.482", "O -2.020 0.495 -1.488", "O -0.161 0.785 0.373", "O 1.639 1.107 -1.528", "F 2.581 -1.165 -1.049", "F -0.732 0.406 2.621", "O 0.887 -1.601 0.735", "O 1.301 -1.199 3.325", "O -1.673 -1.916 1.371", "H -1.690 -1.298 -3.327", "H 1.294 2.945 -3.325", "H -2.281 2.281 0.373", "H -1.600 -1.122 1.939", "H 1.211 -1.476 1.675", "H -0.089 -1.808 0.824", "H -0.403 0.601 1.514", "H 0.578 -0.532 3.270", "H 2.092 -0.698 3.576", "H -2.303 -1.668 0.677"], "saddle 6": ["F 0.183 -2.383 0.095", "Si 0.426 -1.077 -0.912", "O 0.075 0.296 -1.919", "Si 0.914 1.680 -1.971", "O 2.517 1.260 -2.132", "Si 3.099 0.162 -1.026", "O 2.823 0.891 0.445", "Si 1.243 1.289 0.776", "O 0.797 2.337 -0.439", "O 0.372 -0.067 0.547", "O 2.120 -1.140 -1.094", "F -1.994 -0.953 -0.653", "F -0.021 -2.064 -2.184", "O -0.690 -1.245 2.776", "O -2.738 -2.021 1.326", "O -2.393 1.786 -0.171", "H 0.487 2.622 -3.002", "H 4.510 -0.145 -1.235", "H 1.088 1.882 2.101", "H -2.353 -1.445 0.233", "H -0.249 -0.830 1.992", "H -0.875 -0.512 3.382", "H -2.199 0.847 -0.362", "H -2.039 -1.751 1.999", "H -3.576 -1.635 1.627", "H -1.526 2.220 -0.196"]}, "run_times": ["search by a learned potential (OrbMol-v2) plus a model of solvation (26 atoms): 1,019 s on 32 vCPUs (AMD EPYC).", "convergence of saddles, with the descents to their ends, by B3LYP-D4 in C-PCM water, in PySCF, 11 runs (26 atoms): 150 to 1,696 s each on 16 vCPUs (AMD EPYC, Intel Xeon).", "relaxation of the lowest candidates by B3LYP-D4 in C-PCM water, in PySCF, 5 runs (26 atoms): 450 to 557 s each on 16 vCPUs (AMD EPYC, Intel Xeon).", "vibrations by B3LYP-D4 in C-PCM water, in PySCF, 11 runs (26 atoms): 680 to 1,364 s each on 32 vCPUs (AMD EPYC, Intel Xeon).", "def2-TZVPD single points in PySCF, in four functionals in SMD water, and in ωB97M-V also in C-PCM and a vacuum, 15 runs (26 atoms): 683 to 1,239 s each on 8 vCPUs (AMD EPYC, Intel Xeon).", "search by a learned potential (OrbMol-v2) plus a model of solvation, 3 runs (12 to 16 atoms): 17 to 333 s each on 16 vCPUs (AMD EPYC, Intel Xeon).", "relaxation of the lowest candidates by B3LYP-D4 in C-PCM water, in PySCF, 2 runs (14 to 16 atoms): 42 to 162 s each on 8 vCPUs (AMD EPYC).", "vibrations by B3LYP-D4 in C-PCM water, in PySCF, 2 runs (14 to 16 atoms): 225 to 261 s each on 16 vCPUs (AMD EPYC).", "relaxation of the lowest candidates by B3LYP-D4 in C-PCM water, in PySCF, 2 runs (2 to 12 atoms): 12 to 105 s each on 4 vCPUs (AMD EPYC).", "vibrations by B3LYP-D4 in C-PCM water, in PySCF, 2 runs (2 to 12 atoms): 7 to 189 s each on 4 vCPUs (AMD EPYC).", "search by a learned potential (OrbMol-v2) plus a model of solvation (2 atoms): 11 s on 4 vCPUs (AMD EPYC).", "def2-TZVPD single points in PySCF, in four functionals in SMD water, and in ωB97M-V also in C-PCM and a vacuum, 4 runs (2 to 16 atoms): 11 to 403 s each on 4 vCPUs (AMD EPYC, Intel Xeon)."]}